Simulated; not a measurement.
{"formula": "BeO", "space_group": "P6_3mc", "property": "core-level shift in X-ray photoemission", "of": {"line": "Be 1s", "reference": "beryllium, in space group 194"}, "method": {"name": "r²SCAN without spin–orbit coupling, with a core electron taken out of one atom in a supercell of 96 atoms, and the valence electrons relaxed (ΔSCF). Our own script subtracts the reference crystal's result", "program": "VASP 6.6.1, with our DFT code and pydefect 0.10.1 for a charged supercell's images", "known_error": "In our tests on 16 lines of oxides with a gap, 11 shifts were 0.4 to 1.5 eV above the measured ones, by 1.1 on average, and the others, which were Ti's and those of the narrow-gap Bi₂O₂Se, were up to 0.8 below them."}, "notes": ["The hole leaves the supercell charged. The screening part includes a correction of +0.80 eV for its periodic images, with the electrons' permittivity of 2.9 to 3.0 that our DFT code gives in r²SCAN.", "Counted from the valence band's top, as the known error's measurements of such crystals are too, a shift tells as much of that top as of the atom's charge. Counted from the Fermi level, as most spectra are, the line would lie higher by up to that top's real distance from the conduction band. The top is r²SCAN's, whose error differs between kinds of state, so a small shift between two crystals with unlike tops may be the functional's.", "A positive shift is a higher binding energy than the reference's. The initial-state part is from the level's depth in the ground state, and the screening part is positive where the hole is screened less well than in the reference. Satellites, vibrations and surfaces are left out.", "The level's depth is from the crystal's own cell, and the screening part from two runs of the supercell with the same settings, with the hole and without. There the hole's atom is a species of its own, and the others may have softer PAW files.", "The reference was calculated at its measured structure.", "The remaining notes are on the crystal's structure and ground state.", "The gap in r²SCAN is typically 20 to 30% too narrow, by our tests."], "values": {"binding_energy_from_the_valence_band_top_eV": 110.34, "binding_energy_shift_eV": -1.46, "initial_state_part_eV": -4.2, "screening_part_eV": 2.74, "counted_from": "the valence band's top", "reference_counted_from": "the Fermi level"}, "structure": {"cell": {"a": 2.691, "c": 4.37}, "sites": [["Be", "2b", "1/3", "2/3", 0], ["O", "2b", "1/3", "2/3", 0.3777]], "relaxed_in": "r²SCAN", "starting_structure": "a measured one from the Crystallography Open Database"}, "ground_state": {"method": "r²SCAN", "program": "our DFT code", "energy_above_hull_meV_per_atom": 0, "magnetic_order": "none"}, "run_times": {"this_property": ["Our DFT code, r²SCAN DFPT permittivity and Born charges with their ground state (4 atoms, 486 k-points, 486-point k-mesh for the density and further k-points of its own for the field's response): 4 s on 4 vCPUs (AMD EPYC).", "pydefect, image-charge correction: 1 s on 4 vCPUs (AMD EPYC).", "Its runs, timed or not, include those on its reference."]}}